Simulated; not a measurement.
{"formula": "CoRhF6", "space_group": "P-1", "property": "quasiparticle band gap", "method": {"name": "G₀W₀ from HSE06, without phonons or spin–orbit coupling", "program": "VASP 6.6.1", "known_error": "In our tests on 15 magnetic insulators of 3d metals, G₀W₀ from HSE06 was within 0.45 eV of the measured gap, mostly an optical one, in five of divalent manganese, and 0.8 to 1.8 eV too wide in the others, but in one more, which r²SCAN leaves nearly without a gap, it was 1.1 eV too narrow."}, "notes": ["The d orbitals of Co are filled as in the ground state, but neither HSE06 nor G₀W₀ has a U.", "Whether the gap is direct is judged in the zone of the magnetic cell, which is twice as large as the crystal's primitive cell and folds its bands.", "Spin–orbit coupling on Rh could move the gap by tenths of an eV or more, either way.", "HSE06 can hold up moments and open a false gap in a compound that is really a metal, as many with one d electron or a mixed valence are.", "VASP gives the quasiparticle levels, in the ground state's magnetic order, and our own scripts extrapolate them in k-points and basis and interpolate them between k-points.", "The remaining notes are on the crystal's structure and ground state.", "r²SCAN+U can choose the wrong magnetic order, or give one to a crystal that really has none.", "With a U, an order of the d orbitals can distort a crystal far more than it really does."], "caution": "Some of these results are doubtful; see the notes after them.", "structure": {"cell": {"a": 4.939, "b": 4.99, "c": 5.335, "alpha": 62.79, "beta": 62.55, "gamma": 60.72}, "sites": [["Co", "1a", 0, 0, 0], ["Rh", "1h", 0.5, 0.5, 0.5], ["F", "2i", 0.1134, 0.7377, 0.7444], ["F", "2i", 0.2597, 0.5972, 0.2551], ["F", "2i", 0.3981, 0.1069, 0.7483]], "relaxed_in": "r²SCAN+U (U = 2.3 eV on Co)", "starting_structure": "a calculated one from the Open Quantum Materials Database"}, "values": {"band_gap_eV": 1.58, "gap_type": "indirect, but nearly direct", "least_direct_gap_eV": 1.61, "numerical_error_eV": 0.1, "band_gap_with_spin_orbit_eV": null, "band_gap_in_HSE06_eV": 1.12, "quasiparticle_weight_at_valence_top": 0.62, "quasiparticle_weight_at_conduction_bottom": 0.71}, "ground_state": {"method": "r²SCAN+U", "program": "our DFT code", "energy_above_hull_meV_per_atom": 0, "band_gap_eV": 0.29, "magnetic_order": "antiferromagnetic", "kind_of_order_is_decided_in_this_method": false}, "notes_on_the_results": {"notes": ["Other k-points, in another valley or along a flat band, lie so near an edge in energy that whether the gap is direct is too close to tell.", "In r²SCAN+U the valence-band top lies elsewhere.", "By their charge within the atoms' spheres, at the nearest k-points that were calculated, the states at the top are 84% Co d, and those at the bottom 70% Rh d and 20% F p. In these runs HSE06's own gap is 1.12 eV. The electrons' permittivity ε∞, in the RPA on HSE06's orbitals, is 3.2 on the finest mesh. The quasiparticles' weights Z are 0.62 at the top and 0.71 at the bottom.", "Convergence: meshes of 8 and 12 k-points, with the screening and the empty bands cut off at 100 eV, put the two edge states 1.73 eV apart. Extrapolating the mesh changes that by +0.01 eV, and extrapolating the basis by −0.16 eV. These steps are numerical, and only their sum is G₀W₀'s gap. The basis's effect was found on a coarse mesh, with cutoffs of up to 400 eV, and carried to these states by a fit on their orbitals. The gap's numerical error is about ±0.10 eV, mostly from the basis.", "With spin–orbit coupling and the spins along c, the gap is 1.55 eV. The shifts are those of like states in self-consistent r²SCAN+U, at the edges' k-points and others near them in energy. That run has a U of 4 eV, starts from the collinear filling of the d orbitals, and tries no other. These values with the coupling are unsure, since on Rh the coupling may be strong enough to reorder a shell or to bring another level to the gap, which such shifts would miss.", "The remaining notes are on the crystal's structure and ground state.", "The crystal's relaxation began in space group R-3 with 8 atoms in the primitive cell, and didn't keep that symmetry.", "The ground state leaves out spin–orbit coupling, which is strong on Rh, and can change or remove the moments, and with them the order and any gap."]}, "run_times": {"this_property": ["Our DFT code, r²SCAN+U single point with band energies (16 atoms, 200 k-points, bands at 5 k-points, spin-polarised): 14 s on 16 vCPUs (AMD EPYC)."]}}